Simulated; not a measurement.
{"formula": "EuIrAgH6", "space_group": "F-43m", "property": "Mössbauer parameters", "of": {"nucleus": "193Ir"}, "method": {"name": "r²SCAN", "program": "dft", "known_error": "In our tests its isomer shifts missed 7 measured ones by 0.12 mm/s on average, of a range of 2.5, but none was in an alloy."}, "notes": ["The parameters are for atoms at rest. They are calculated with harder PAW data than usual. Velocities are for the γ ray of 73 keV.", "The hyperfine field rests on the calculated magnetic order, leaves out its orbital and dipolar parts, which can be as large, and isn't given as a value. It has hardly been tested at this nucleus, and may be several times off.", "The isomer shift is against Ir metal, from the density at the nucleus by a straight line that is fitted to the measured shifts of 7 sites. So few sites make the known error itself unsure, and five of them are complex ions, which we calculated in salts of our own choice.", "The line was fitted to shifts from −2.26 to +0.26 mm/s, so one outside that range may be further off.", "The values leave out spin–orbit coupling.", "The remaining notes are on the crystal's structure and ground state.", "r²SCAN can make the volume of a compound of divalent Eu 5% too small.", "r²SCAN puts europium's filled 4f states too high, so the real gap may be much wider than r²SCAN's.", "With spin–orbit coupling a gap in r²SCAN is usually too narrow, so it needn't be nearer the real one than the gap without.", "r²SCAN can choose the wrong magnetic order, or give one to a crystal that really has none."], "structure": {"cell": {"a": 7.217}, "sites": [["Eu", "4a", 0, 0, 0], ["Ir", "4c", 0.25, 0.25, 0.25], ["Ag", "4b", 0.5, 0.5, 0.5], ["H", "24g", 0.018, 0.25, 0.25]], "relaxed_in": "r²SCAN", "starting_structure": "a calculated one, made by putting other elements into a structure from the Materials Project or the Crystallography Open Database and relaxing it with the learned potential PET-OMat"}, "values": {"sites": {"Ir": {"isomer_shift_mm_per_s": 0.37, "quadrupole_splitting_mm_per_s": 0, "contact_hyperfine_field_T": null}}}, "ground_state": {"method": "r²SCAN", "program": "dft", "energy_above_hull_meV_per_atom": 0, "magnetic_order": "ferromagnetic"}, "notes_on_the_results": {"notes": ["At Ir the calculation gives a contact hyperfine field of −5.4 T, counted as positive along the crystal's net spin moment.", "By Löwdin's projections, Ir's d orbitals hold 8.01 electrons. These counts move charge from anions to cations, so they compare only between sites with like neighbours, and to about 0.03 electron."]}, "run_times": {"this_property": ["r²SCAN single point with electric field gradients (9 atoms, 8×8×8 k-mesh, spin-polarised, 800 eV cutoff): 68 s on 4 vCPUs (Intel Xeon).", "r²SCAN single point (9 atoms, 8×8×8 k-mesh, spin-polarised): 47 s on 4 vCPUs (Intel Xeon).", "Together these used 7.7 vCPU-minutes."]}}